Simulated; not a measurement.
{"formula": "BiAlTe3", "space_group": "P2_1/m", "property": "electronic permittivity and Born charges", "method": {"name": "HSE06 perturbation theory, with the ions held, on the structure from r²SCAN+rVV10", "program": "dft", "known_error": "In our tests of HSE06 on 19 crystals without moments, the electronic permittivity was typically 2% from the measured one, and at worst 35% too low."}, "notes": ["The structure's stability wasn't tested in HSE06.", "The remaining notes are on the crystal's structure and ground state.", "The ground state's two gaps alone don't show whether spin–orbit coupling has inverted the bands.", "Without spin–orbit coupling, the gap in r²SCAN+rVV10 of a compound of Pb, Bi or Po can be far wider than the real one, as it is in PbTe and Bi₂Te₃.", "With spin–orbit coupling a gap in r²SCAN+rVV10 is usually too narrow, unless the bands are inverted, so it needn't be nearer the real one than the gap without."], "caution": "Some of these results are doubtful; see the notes after them.", "structure": {"cell": {"a": 8.189, "b": 4.144, "c": 10.801, "beta": 91.36}, "sites": [["Bi", "2e", 0.2114, 0.25, 0.0672], ["Al", "2e", 0.4517, 0.25, 0.6162], ["Te", "2e", 0.0098, 0.25, 0.8193], ["Te", "2e", 0.5026, 0.25, 0.8487], ["Te", "2e", 0.7193, 0.25, 0.4773]], "relaxed_in": "r²SCAN+rVV10", "starting_structure": "a calculated one from the Alexandria database"}, "values": {"electronic_permittivity": null, "refractive_index": null, "principal_refractive_indices": null, "birefringence": null, "reflectance_below_the_gap": null, "electronic_polarisability_Å3_per_formula_unit": null, "electronic_permittivity_tensor": null, "born_charges_e": null}, "ground_state": {"method": "r²SCAN+rVV10", "program": "dft", "energy_above_hull_meV_per_atom": 99, "magnetic_order": "none"}, "notes_on_the_results": {"notes": ["The numbers that follow are only as calculated, and are too unsure to count as results. The response to a field didn't converge with the k-points of our usual mesh, and no finer one was run.", "Electronic permittivity ε∞, with the ions held: 9.49 along b, and from 6.99 to 11.31 in the plane of a and c, with a mean of 9.26. Well below the gap and above the vibrations, the mean gives a refractive index of 3.043, and the birefringence is 0.720.", "Born charges in e, as means over directions: Bi +4.26 (principal values +1.36, +4.38 and +7.03), Al +2.23 (principal values +0.54, +2.29 and +3.85), Te1 −2.19 (principal values −3.22, −2.53 and −0.81), Te2 −2.68 (principal values −3.92, −2.32 and −1.80), Te3 −1.62 (principal values −2.34, −1.79 and −0.72).", "Where the gap without exact exchange is narrow or closed, as it is here, HSE06's electronic permittivity can be far off.", "Spin–orbit coupling more than halves the gap in r²SCAN+rVV10, so these values, which leave it out, may be far off."]}, "run_times": {"this_property": ["HSE06 single point (10 atoms, 24 k-points): 18 s on 16 vCPUs (Intel Xeon).", "HSE06 DFPT permittivity and Born charges with their ground state (10 atoms, 24 k-points): 11 min on 32 vCPUs (Intel Xeon).", "Together these used 5.9 vCPU-hours."]}}